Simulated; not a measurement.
{"formula": "KCdF3", "space_group": "Pnma", "property": "infrared spectrum", "method": {"name": "r²SCAN, from the harmonic vibrations at Γ and the Born charges", "program": "dft", "known_error": "In our tests of r²SCAN on 200 measured infrared and Raman lines of 41 crystals, half of the frequencies were within 1.6% and nine in ten within 7%, soft ones worst, but no intensity was compared with a measurement."}, "notes": ["By symmetry, the optical modes are 7Ag + 5B1g + 7B2g + 5B3g, seen in Raman spectra alone; 9B1u + 7B2u + 9B3u, seen in infrared spectra alone; and 8Au, seen in neither.", "Only a few kinds of bond are examined in naming a mode's motion, so it may also stretch others.", "The lines are at their harmonic, transverse frequencies. Stability away from Γ wasn't calculated. Intensities are areas, averaged over directions and for a mole of the formula as it's written. A relative one has the largest as 100, and is null where symmetry forbids the line. Brackets give the direction of the field that is absorbed. Only the main shares of the kinetic energy are given.", "The remaining notes are on the crystal's structure and ground state.", "The gap of a halide in r²SCAN is typically 25 to 35% too narrow, by our tests."], "caution": "Some of these results are doubtful; see the notes after them.", "values": {"infrared_active_lines": 25, "strongest_line_cm-1": 388, "its_intensity_km_per_mol": 151, "total_intensity_km_per_mol": 928, "highest_polar_longitudinal_frequency_cm-1": 461, "lines": [{"frequency_cm-1": 51, "symmetry": "Au", "relative_intensity": null, "raman_active": false, "kinetic_energy": "Cd 52%, F 34%"}, {"frequency_cm-1": 60, "symmetry": "B2u (∥ b)", "relative_intensity": 6, "raman_active": false, "kinetic_energy": "Cd 63%, F 34%"}, {"frequency_cm-1": 65, "symmetry": "Ag", "relative_intensity": null, "raman_active": true, "kinetic_energy": "F 92%"}, {"frequency_cm-1": 79, "symmetry": "Au", "relative_intensity": null, "raman_active": false, "kinetic_energy": "Cd 89%"}, {"frequency_cm-1": 81, "symmetry": "B1g", "relative_intensity": null, "raman_active": true, "kinetic_energy": "F 98%"}, {"frequency_cm-1": 83, "symmetry": "B1u (∥ c)", "relative_intensity": 0, "raman_active": false, "kinetic_energy": "K 44%, Cd 30%, F 26%"}, {"frequency_cm-1": 85, "symmetry": "B3u (∥ a)", "relative_intensity": 8, "raman_active": false, "kinetic_energy": "K 45%, F 28%, Cd 26%"}, {"frequency_cm-1": 91, "symmetry": "B2g", "relative_intensity": null, "raman_active": true, "kinetic_energy": "F 98%"}, {"frequency_cm-1": 92, "symmetry": "Ag", "relative_intensity": null, "raman_active": true, "kinetic_energy": "K 83%, F 17%"}, {"frequency_cm-1": 94, "symmetry": "Au", "relative_intensity": null, "raman_active": false, "kinetic_energy": "K 71%, F 15%"}, {"frequency_cm-1": 97, "symmetry": "B2u (∥ b)", "relative_intensity": 25, "raman_active": false, "kinetic_energy": "K 45%, F 29%, Cd 26%"}, {"frequency_cm-1": 99, "symmetry": "B2g", "relative_intensity": null, "raman_active": true, "kinetic_energy": "K 86%"}, {"frequency_cm-1": 102, "symmetry": "B3g", "relative_intensity": null, "raman_active": true, "kinetic_energy": "K 60%, F 40%"}, {"frequency_cm-1": 103, "symmetry": "B1u (∥ c)", "relative_intensity": 20, "raman_active": false, "kinetic_energy": "F 64%, K 31%"}, {"frequency_cm-1": 105, "symmetry": "Au", "relative_intensity": null, "raman_active": false, "kinetic_energy": "F 78%, Cd 21%"}, {"frequency_cm-1": 117, "symmetry": "B1g", "relative_intensity": null, "raman_active": true, "kinetic_energy": "K 62%, F 38%"}, {"frequency_cm-1": 119, "symmetry": "B3u (∥ a)", "relative_intensity": 15, "raman_active": false, "kinetic_energy": "F 43%, Cd 36%, K 20%"}, {"frequency_cm-1": 122, "symmetry": "B3u (∥ a)", "relative_intensity": 0, "raman_active": false, "kinetic_energy": "K 41%, Cd 35%, F 24%"}, {"frequency_cm-1": 126, "symmetry": "B1u (∥ c)", "relative_intensity": 5, "raman_active": false, "kinetic_energy": "F 44%, Cd 28%, K 28%"}, {"frequency_cm-1": 130, "symmetry": "B3u (∥ a)", "relative_intensity": 3, "raman_active": false, "kinetic_energy": "F 78%, K 18%"}, {"frequency_cm-1": 132, "symmetry": "B2u (∥ b)", "relative_intensity": 23, "raman_active": false, "kinetic_energy": "F 47%, Cd 42%"}, {"frequency_cm-1": 135, "symmetry": "Ag", "relative_intensity": null, "raman_active": true, "kinetic_energy": "F 99%"}, {"frequency_cm-1": 136, "symmetry": "B2g", "relative_intensity": null, "raman_active": true, "kinetic_energy": "K 93%"}, {"frequency_cm-1": 142, "symmetry": "B1u (∥ c)", "relative_intensity": 12, "raman_active": false, "kinetic_energy": "F 55%, Cd 32%"}, {"frequency_cm-1": 144, "symmetry": "Ag", "relative_intensity": null, "raman_active": true, "kinetic_energy": "K 88%"}, {"frequency_cm-1": 148, "symmetry": "Au", "relative_intensity": null, "raman_active": false, "kinetic_energy": "Cd 60%, F 32%"}, {"frequency_cm-1": 148, "symmetry": "B3g", "relative_intensity": null, "raman_active": true, "kinetic_energy": "F 60%, K 40%"}, {"frequency_cm-1": 154, "symmetry": "B2u (∥ b)", "relative_intensity": 16, "raman_active": false, "kinetic_energy": "Cd 51%, F 29%, K 20%"}, {"frequency_cm-1": 163, "symmetry": "B1u (∥ c)", "relative_intensity": 13, "raman_active": false, "kinetic_energy": "K 35%, Cd 33%, F 32%"}, {"frequency_cm-1": 169, "symmetry": "B3u (∥ a)", "relative_intensity": 74, "raman_active": false, "kinetic_energy": "F 68%, Cd 24%"}, {"frequency_cm-1": 173, "symmetry": "B2g", "relative_intensity": null, "raman_active": true, "kinetic_energy": "F 88%"}, {"frequency_cm-1": 178, "symmetry": "Ag", "relative_intensity": null, "raman_active": true, "kinetic_energy": "F 81%, K 19%"}, {"frequency_cm-1": 182, "symmetry": "B3u (∥ a)", "relative_intensity": 0, "raman_active": false, "kinetic_energy": "K 45%, Cd 31%, F 24%"}, {"frequency_cm-1": 184, "symmetry": "B1g", "relative_intensity": null, "raman_active": true, "kinetic_energy": "F 66%, K 34%"}, {"frequency_cm-1": 199, "symmetry": "B1u (∥ c)", "relative_intensity": 0, "raman_active": false, "kinetic_energy": "F 71%, K 18%"}, {"frequency_cm-1": 204, "symmetry": "B2g", "relative_intensity": null, "raman_active": true, "kinetic_energy": "F 95%"}, {"frequency_cm-1": 208, "symmetry": "Au", "relative_intensity": null, "raman_active": false, "kinetic_energy": "F 50%, Cd 45%"}, {"frequency_cm-1": 209, "symmetry": "B2u (∥ b)", "relative_intensity": 39, "raman_active": false, "kinetic_energy": "F 54%, Cd 45%"}, {"frequency_cm-1": 211, "symmetry": "B3g", "relative_intensity": null, "raman_active": true, "kinetic_energy": "F 100%"}, {"frequency_cm-1": 212, "symmetry": "B1u (∥ c)", "relative_intensity": 62, "raman_active": false, "kinetic_energy": "F 53%, Cd 39%"}, {"frequency_cm-1": 212, "symmetry": "Ag", "relative_intensity": null, "raman_active": true, "kinetic_energy": "F 99%"}, {"frequency_cm-1": 214, "symmetry": "B1u (∥ c)", "relative_intensity": 4, "raman_active": false, "kinetic_energy": "Cd 60%, F 38%"}, {"frequency_cm-1": 224, "symmetry": "B3u (∥ a)", "relative_intensity": 0, "raman_active": false, "kinetic_energy": "F 52%, Cd 46%"}, {"frequency_cm-1": 234, "symmetry": "B2g", "relative_intensity": null, "raman_active": true, "kinetic_energy": "F 98%"}, {"frequency_cm-1": 265, "symmetry": "B3u (∥ a)", "relative_intensity": 4, "raman_active": false, "kinetic_energy": "F 64%, Cd 34%"}, {"frequency_cm-1": 299, "symmetry": "B1g", "relative_intensity": null, "raman_active": true, "kinetic_energy": "F 100%", "motion": "stretches Cd–F"}, {"frequency_cm-1": 300, "symmetry": "Ag", "relative_intensity": null, "raman_active": true, "kinetic_energy": "F 100%", "motion": "stretches Cd–F"}, {"frequency_cm-1": 302, "symmetry": "B3g", "relative_intensity": null, "raman_active": true, "kinetic_energy": "F 100%", "motion": "stretches Cd–F"}, {"frequency_cm-1": 386, "symmetry": "B2u (∥ b)", "relative_intensity": 5, "raman_active": false, "kinetic_energy": "F 90%", "motion": "stretches Cd–F"}, {"frequency_cm-1": 388, "symmetry": "B3u (∥ a)", "relative_intensity": 100, "raman_active": false, "kinetic_energy": "F 91%", "motion": "stretches Cd–F"}, {"frequency_cm-1": 391, "symmetry": "Au", "relative_intensity": null, "raman_active": false, "kinetic_energy": "F 90%", "motion": "stretches Cd–F"}, {"frequency_cm-1": 393, "symmetry": "B1u (∥ c)", "relative_intensity": 88, "raman_active": false, "kinetic_energy": "F 91%", "motion": "stretches Cd–F"}, {"frequency_cm-1": 395, "symmetry": "Au", "relative_intensity": null, "raman_active": false, "kinetic_energy": "F 90%", "motion": "stretches Cd–F"}, {"frequency_cm-1": 399, "symmetry": "B2u (∥ b)", "relative_intensity": 92, "raman_active": false, "kinetic_energy": "F 90%", "motion": "stretches Cd–F"}, {"frequency_cm-1": 427, "symmetry": "B1g", "relative_intensity": null, "raman_active": true, "kinetic_energy": "F 98%", "motion": "stretches Cd–F"}, {"frequency_cm-1": 453, "symmetry": "B2g", "relative_intensity": null, "raman_active": true, "kinetic_energy": "F 100%", "motion": "stretches Cd–F"}, {"frequency_cm-1": 478, "symmetry": "B3g", "relative_intensity": null, "raman_active": true, "kinetic_energy": "F 100%", "motion": "stretches Cd–F"}]}, "structure": {"cell": {"a": 6.178, "b": 8.632, "c": 6.064}, "sites": [["K", "4c", 0.0436, 0.25, 0.4894], ["Cd", "4a", 0, 0, 0], ["F", "4c", 0.4753, 0.25, 0.5798], ["F", "8d", 0.2088, 0.5422, 0.707]], "relaxed_in": "r²SCAN", "starting_structure": "a measured one from the Crystallography Open Database"}, "ground_state": {"method": "r²SCAN", "program": "dft", "energy_above_hull_meV_per_atom": 0, "magnetic_order": "none"}, "notes_on_the_results": {"notes": ["The second strongest line, at 399 cm⁻¹, is 92% as strong as the strongest, so a small error could make them change places.", "The Born charges, as means over directions and each element's atoms, are 1.17 for K, 2.32 for Cd and −1.16 for F. A line's dipole needn't follow from the mean Born charges, since their principal values run from −1.67 to −0.87 for F."]}, "run_times": {"this_property": ["r²SCAN DFPT Γ-point phonons, permittivity and Born charges with their ground state (20 atoms, 36 k-points, further k-points of its own for the field's response): 64 s on 16 vCPUs (AMD EPYC)."]}}